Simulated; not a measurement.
{"formula": "ZnInPS", "space_group": "R3m", "property": "point defect", "of": {"defect": "Er on In's site"}, "method": {"name": "HSE06 supercell at one k-point, with the atoms held where r²SCAN left them after a search in PBEsol, and corrected for its size, with the 4f electrons of Er held in the core, as many as Er³⁺ has", "program": "VASP 6.6.1, with our DFT code for the band gap and the permittivities, and pydefect 0.10.1 for the correction", "known_error": "This sort of defect wasn't checked systematically, but donors' levels deeper than 0.1 eV were 0.3 eV from measured ones on average, and anion vacancies' 0.5 eV; any level at which the 4f shell of Er gains or loses an electron is missing, and so is any charge that needs one."}, "notes": ["Charges from +2 to −2 were calculated, in a supercell of 48 atoms whose images lie 10.6 Å apart. There, at one mean-value k-point, away from Γ, VASP relaxed 19 defect structures with PBEsol, and then, with r²SCAN, the best at each charge that the defect held. A relaxation stops, often at its first step in the second functional, once it is predicted to gain under 4 meV more in the first or 8 meV in the second, and that gain is counted. One that runs out of steps may have up to 50 meV left. The size correction (after Kumagai and Oba) uses a static permittivity of 10.3 to 11.5 by axis.", "VASP then ran HSE06 on one of the defect's structures and on the perfect cell, with the atoms held. Those are the states that were stable in r²SCAN or might become so, and the hybrid hasn't tested any other charge. The valence-band top is the perfect cell's highest level, moved by r²SCAN's step from its k-point to the true top, and the gap of 1.7 eV is HSE06's by our DFT code.", "The 4f electrons of Er are held in the core, so any band edge, level or trapping that they would bring is left out.", "An electron that might trap itself beside it wasn't sought. Only the nearest neighbours are listed, so longer bonds may be left out.", "The remaining notes are on the crystal's structure and ground state.", "The gap in r²SCAN is typically 20 to 30% too narrow, by our tests."], "structure": {"cell": {"a": 4.033, "c": 19.538}, "sites": [["Zn", "3a", 0, 0, 0], ["In", "3a", 0, 0, 0.4977], ["P", "3a", 0, 0, 0.1196], ["S", "3a", 0, 0, 0.6279]], "relaxed_in": "r²SCAN", "starting_structure": "a calculated one from the Alexandria database"}, "values": {"host_band_gap_eV": 1.69, "stable_charges": [0], "transition_levels": []}, "ground_state": {"method": "r²SCAN", "program": "our DFT code", "energy_above_hull_meV_per_atom": 67, "magnetic_order": "none"}, "notes_on_the_results": {"notes": ["The defect is neutral at every Fermi level, with no level found in the gap. No positive state was found to be stable in the gap. No negative state was found to be stable in the gap.", "Counting from the valence-band top, the study from r²SCAN's energies, in the same gap, has no level in the gap.", "At a charge of 0, it has 1 S at 2.57 Å and 3 P at 2.61 Å, where In had 3 P at 2.49 Å and 1 S at 2.54 Å, and lies 0.3 Å off the site."]}, "run_times": {"this_property": ["Our DFT code, r²SCAN single point (4 atoms, 108 k-points): 3 s on 4 vCPUs (AMD EPYC).", "Our DFT code, HSE06 single point (4 atoms, 196 k-points): 11 s on 16 vCPUs (AMD EPYC).", "Our DFT code, r²SCAN single point with band energies (4 atoms, 196 k-points, bands at 4 k-points): 3 s on 4 vCPUs (AMD EPYC).", "Our DFT code, r²SCAN DFPT Γ-point phonons, permittivity and Born charges with their ground state (4 atoms, 256 k-points, 864-point k-mesh for the density and further k-points of its own for the field's response): 21 s on 16 vCPUs (AMD EPYC).", "pydefect, finite-size charge corrections, 18 runs: 1 to 3 s each on 4 vCPUs (AMD EPYC), summing to 49 s.", "Its runs, timed or not, include those on the perfect crystal, and the semilocal search for the defect's structures."]}}